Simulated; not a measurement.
{"formula": "Ca2HfRh5Si2", "space_group": "P4/mbm", "property": "Bader charges", "method": {"name": "r²SCAN, with Bader's analysis of the density", "program": "our DFT code", "known_error": "In our tests on over 100 crystals, our DFT code's and VASP's mean charges of an element differed by 0.01 e in the median, and by about 0.3 e at most, in perchlorates, where our DFT code's match a calculation with all the electrons."}, "notes": ["Sites are numbered by element in the order of the structure's list, and are given only where an element's atoms differ by 0.05 e or more.", "A Bader charge is not an oxidation state: in a salt it's usually smaller, and in an alloy it also counts how the atoms share the space.", "Our own script averages the atoms' charges, and gives any maximum of the density on a bond between two like atoms of a non-metal or metalloid to those atoms.", "Electrons between the atoms, as in an electride, count as an atom's unless the density has a maximum there.", "The values leave out spin–orbit coupling."], "structure": {"cell": {"a": 9.996, "c": 3.318}, "sites": [["Ca", "4g", 0.174, 0.674, 0], ["Hf", "2a", 0, 0, 0], ["Rh", "2c", 0, 0.5, 0.5], ["Rh", "8j", 0.069, 0.2146, 0.5], ["Si", "4g", 0.3765, 0.8765, 0]], "relaxed_in": "r²SCAN", "starting_structure": "a calculated one from the Alexandria database"}, "values": {"mean_charges_e": {"Ca": 1.36, "Hf": 1.62, "Rh": -1.14, "Si": 0.68}, "charges_of_unlike_sites_e": {"Rh1": -0.98, "Rh2": -1.18}, "mean_basin_volumes_Å3": {"Ca": 12.1, "Hf": 14.1, "Rh": 21.1, "Si": 11.0}}, "ground_state": {"method": "r²SCAN", "program": "our DFT code", "energy_above_hull_meV_per_atom": 30, "magnetic_order": "none"}, "run_times": {"this_property": ["Our DFT code, r²SCAN single point with Bader charges (20 atoms, 256 k-points): 26 s on 16 vCPUs (Intel Xeon)."]}}